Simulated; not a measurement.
{"formula": "C16H15N3O2S", "space_group": "P-1", "property": "relaxed structure and formation energy", "method": {"name": "r²SCAN+rVV10", "program": "dft", "known_error": "On molecular and organic crystals with hydrogen in our tests, none with a Hubbard U, it put 14 formation energies 0.1 eV per atom below their measured enthalpies, and made volumes 5% too small, on average. Its competing phases and elements may have used any of our builds. Put on one zero, their energies agreed within 0.13 meV per atom in nine of ten, but about one magnetic run in fifty ended in another state."}, "notes": ["The hull is built from a list of measured and predicted phases of these elements, in the same method. Most of those were relaxed by a learned potential and then loosely by DFT, which in a few left the potential's cell as it was.", "The formation energy leaves out zero-point energy, which matters with so much hydrogen.", "The cohesive energy is relative to free atoms, and not to free molecules.", "An organic compound can lie far above the hull and still keep, since its bonds change only over high barriers.", "The groups are judged by their atoms' distances, and leave out bonds to metals.", "A label such as C1 counts that element's sites, in the structure's order.", "The formation energy is relative to graphite, H₂ molecules, O₂ molecules, N₂ molecules and orthorhombic S₈.", "Our list of phases has no other structure of this formula, so none was compared.", "In a crystal of molecules, the gap in r²SCAN+rVV10 was typically 35 to 45% narrower than by G₀W₀ in our tests."], "structure": {"cell": {"a": 5.735, "b": 11.088, "c": 11.764, "alpha": 80.81, "beta": 76.56, "gamma": 86.08}, "sites": [["C", "2i", 0.0066, 0.3976, 0.3281], ["C", "2i", 0.0507, 0.71, 0.1151], ["C", "2i", 0.0798, 0.7474, -0.0054], ["C", "2i", 0.0928, 0.279, 0.063], ["C", "2i", 0.1499, 0.3548, 0.8207], ["C", "2i", 0.1828, 0.3904, 0.6891], ["C", "2i", 0.1988, 0.088, 0.5796], ["C", "2i", 0.2151, 0.3551, 0.3623], ["C", "2i", 0.2129, 0.0513, 0.6963], ["C", "2i", 0.2905, 0.3459, 1.0002], ["C", "2i", 0.3185, 0.3842, 0.8792], ["C", "2i", 0.3804, 0.1575, 0.5034], ["C", "2i", 0.4048, 0.0842, 0.7381], ["C", "2i", 0.416, 0.8457, 0.3404], ["C", "2i", 0.4254, 0.8091, 0.4574], ["C", "2i", 0.4235, 0.0433, 0.8632], ["H", "2i", 0.0484, 0.0626, 0.5485], ["H", "2i", 0.073, 0.2457, 0.1562], ["H", "2i", 0.1267, 0.6451, 0.7022], ["H", "2i", 0.0735, -0.0049, 0.7549], ["H", "2i", 0.1842, 0.7312, 0.1604], ["H", "2i", 0.1552, 0.3129, 0.6477], ["H", "2i", 0.2362, 0.7971, 0.9445], ["H", "2i", 0.2499, 0.0183, 0.9204], ["H", "2i", 0.2662, 0.819, 0.3093], ["H", "2i", 0.2856, 0.7544, 0.5169], ["H", "2i", 0.3595, 0.426, 0.6479], ["H", "2i", 0.4244, 0.3676, 0.045], ["H", "2i", 0.4731, 0.4359, 0.8297], ["H", "2i", 0.506, 0.885, 0.1017], ["H", "2i", 0.4535, 0.0365, 0.1326], ["O", "2i", 0.1915, 0.1352, 0.3261], ["O", "2i", 0.406, 0.7718, 0.7163], ["N", "2i", 0.0053, 0.4837, 0.6597], ["N", "2i", 0.1816, 0.5462, 0.3801], ["N", "2i", 0.3166, 0.4479, 0.3935], ["S", "2i", 0.3561, 0.21, 0.3576]], "relaxed_in": "r²SCAN+rVV10", "before_relaxation": {"source": "a measured one from the Crystallography Open Database", "space_group": "P-1", "cell": {"a": 5.936, "b": 11.14, "c": 11.924, "alpha": 81.13, "beta": 78.55, "gamma": 87.27}, "sites": [["C", "2i", 0.0078, 0.3949, 0.3279], ["C", "2i", 0.0379, 0.7035, 0.1212], ["C", "2i", 0.0631, 0.7423, 0.0035], ["C", "2i", 0.103, 0.2795, 0.0549], ["C", "2i", 0.1555, 0.3592, 0.8189], ["C", "2i", 0.186, 0.3971, 0.6898], ["C", "2i", 0.2067, 0.0923, 0.5734], ["C", "2i", 0.2106, 0.3582, 0.3615], ["C", "2i", 0.2276, 0.0529, 0.6868], ["C", "2i", 0.293, 0.3428, 0.9965], ["C", "2i", 0.3195, 0.3839, 0.878], ["C", "2i", 0.3779, 0.1636, 0.5006], ["C", "2i", 0.4149, 0.0846, 0.729], ["C", "2i", 0.4173, 0.8435, 0.3453], ["C", "2i", 0.4329, 0.8039, 0.459], ["C", "2i", 0.4386, 0.0411, 0.8526], ["H", "2i", 0.077, 0.0708, 0.5456], ["H", "2i", 0.0866, 0.251, 0.1354], ["H", "2i", 0.0962, 0.652, 0.6977], ["H", "2i", 0.1119, 0.0033, 0.7366], ["H", "2i", 0.1539, 0.7199, 0.161], ["H", "2i", 0.1768, 0.3247, 0.6522], ["H", "2i", 0.1974, 0.7845, 0.963], ["H", "2i", 0.2867, 0.0403, 0.9032], ["H", "2i", 0.2886, 0.8212, 0.3173], ["H", "2i", 0.3162, 0.755, 0.509], ["H", "2i", 0.3402, 0.4323, 0.6598], ["H", "2i", 0.4083, 0.3591, 0.037], ["H", "2i", 0.4512, 0.4288, 0.8384], ["H", "2i", 0.4613, 0.9041, 0.1237], ["H", "2i", 0.4943, 0.0412, 0.1415], ["O", "2i", 0.1958, 0.1399, 0.3238], ["O", "2i", 0.4235, 0.763, 0.7123], ["N", "2i", 0.0092, 0.4871, 0.6603], ["N", "2i", 0.1705, 0.548, 0.3794], ["N", "2i", 0.307, 0.4524, 0.3932], ["S", "2i", 0.3509, 0.216, 0.3572]]}}, "values": {"formation_energy_eV_per_atom": -0.065, "energy_above_hull_meV_per_atom": 261, "cohesive_energy_eV_per_atom": 4.97, "band_gap_eV": 4.01, "gap_is_direct": true, "least_direct_gap_eV": 4.01, "density_g_per_cm3": 1.45, "volume_Å3_per_atom": 9.7, "magnetic_order": "none", "covalent_groups_of_non_metals_per_formula_unit": {"C16H15N3O2S": 1}, "dimensions_of_bonding": 0, "is_polar": false, "nearest_neighbours_Å": {"C–H": 1.08, "N–N": 1.3, "C–N": 1.34, "C–C": 1.38, "O–S": 1.44}, "neighbours": {"C1": "1 H at 1.08 Å, 1 N at 1.34 Å and 1 C at 1.38 Å (N–C–C 103°)", "C2, C3, C4, C7, C9, C10, C11, C14 and C15": "1 H at 1.08 to 1.09 Å and 2 C at 1.38 to 1.40 Å (C–C–C 119 to 121°)", "C5 and C13": "3 C at 1.39 to 1.51 Å", "C6": "2 H at 1.09 Å (109° apart), 1 N at 1.46 Å and 1 C at 1.51 Å (N–C–C 112°)", "C8": "1 N at 1.35 Å, 1 C at 1.38 Å (N–C–C 109°) and 1 S at 1.75 Å", "C12": "2 C at 1.39 Å (121° apart) and 1 S at 1.75 Å", "C16": "3 H (2 at 1.09 and 1 at 1.10 Å) and 1 C at 1.49 Å", "H1, H2, H3, H4, H5, H6, H7, H8, H9, H10, H11, H12, H13, H14 and H15": "1 C at 1.08 to 1.10 Å", "O1 and O2": "1 S at 1.44 to 1.45 Å", "N1": "2 C at 1.34 and 1.46 Å and 1 N at 1.35 Å", "N2": "2 N at 1.30 and 1.35 Å (108° apart)", "N3": "1 N at 1.30 Å and 1 C at 1.35 Å (N–N–C 108°)", "S": "2 O at 1.44 and 1.45 Å (120° apart) and 2 C at 1.75 Å"}, "lowest_mixture_of_other_formulas": [{"formula": "C", "share_of_atoms": 0.432}, {"formula": "(NH4)2S", "space_group": "Fm-3m", "share_of_atoms": 0.297, "formation_energy_eV_per_atom": -0.377, "structure_is_from": "OQMD"}, {"formula": "NH3·H2O", "space_group": "Pbca", "share_of_atoms": 0.189, "formation_energy_eV_per_atom": -0.675}, {"formula": "H2O", "space_group": "R-3", "share_of_atoms": 0.081, "formation_energy_eV_per_atom": -1.067, "structure_is_from": "the Materials Project"}], "energy_above_that_mixture_meV_per_atom": 261}, "measured": ["Measured at 173 K: a = 5.936 Å, b = 11.140 Å, c = 11.924 Å, α = 81.13°, β = 78.55° and γ = 87.27° (Liu et al., Organometallics, 2012; COD 4078907). The relaxed volume is 6.0% smaller. In the measured cell, the relaxed fractional coordinates put every atom but H within 0.15 Å of its measured place, and every H within 0.42 Å. A measured place of H is often rough, above all where it was found with X-rays, which hardly see H and put it too near the atom that it is bonded to."], "notes_on_the_results": {"notes": ["DFT reaches this structure both by itself and after a learned potential has taken the relaxation's first steps. No distortion of lower symmetry was looked for, except any that an order of spins or orbitals brings, so the crystal may be unstable against one.", "Its volume ends 6% smaller than in the measured structure from which it began. The calculation leaves out thermal and zero-point expansion.", "The strongest bonds, judged by their lengths, form separate C₁₆H₁₅O₂N₃S groups, and the shortest contact between those is H–H at 2.11 Å. Between atoms other than H it is N–N at 3.16 Å.", "No moments survive from a start with parallel spins.", "The band gap is direct, at the zone-boundary point k = (0.5, 0.5, 0.5). Here k is in the reciprocal axes of the conventional cell."]}, "run_times": {"relaxation_and_ground_state": ["The learned potential PET-MAD, first guess at the structure, which DFT may not use (74 atoms): 52 s on 4 vCPUs (AMD EPYC).", "r²SCAN+rVV10 single point, 2 runs (74 atoms, spin-polarised): 10 s (12 k-points) and 24 s (16 k-points) on 16 vCPUs.", "r²SCAN+rVV10 relaxation, 5 runs (74 atoms): from 19 s (16 k-points, 2 steps) to 70 s (72 k-points, 2 steps) on 16 vCPUs (Intel Xeon), summing to 4.2 min.", "r²SCAN+rVV10 single point with band energies, 2 runs (74 atoms, 16 k-points): 46 s (bands at 54 k-points) and 66 s (bands at 81 k-points) on 16 vCPUs (Intel Xeon).", "Together these used 1.8 vCPU-hours."]}}